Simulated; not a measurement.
{"formula": "ScCo4In", "space_group": "P6_3mc", "property": "electric field gradients and quadrupole couplings", "method": {"name": "r²SCAN", "program": "dft", "known_error": "In our tests on 74 crystals, none a known magnet or with a U, 83 quadrupole couplings lay typically 10% from the measured ones, but small ones can be far off, and in four salts with nearly degenerate d orbitals Fe's Mössbauer splittings were mostly 1.6 to 3 times too large."}, "notes": ["Spin–orbit coupling is left out, which can move the gradients at and beside In. In our tests it moved some heavy elements' by next to nothing, and Bi's in Bi₂Se₃ by over half.", "The gradients are those of the magnetic state, whose order, uneven filling of the orbitals or slight distortion can give a site a gradient or an asymmetry that the structure's symmetry forbids.", "The remaining notes are on the crystal's structure and ground state.", "r²SCAN puts the magnetic metals Cr, Fe and Co too low in energy beside many of their compounds, so one that has been made can seem unstable, most of all where that element is among its competing phases.", "r²SCAN can give a metal moments that are too large, or that the real one lacks, and can choose the wrong order."], "caution": "Some of these results are doubtful; see the notes after them.", "structure": {"cell": {"a": 4.893, "c": 15.984}, "sites": [["Sc", "2a", 0, 0, 0], ["Sc", "2b", "1/3", "2/3", 0.2498], ["Co", "2b", "1/3", "2/3", 0.7177], ["Co", "2b", "1/3", "2/3", 0.9668], ["Co", "6c", 0.1647, 0.8353, 0.8425], ["Co", "6c", 0.4987, 0.5013, 0.0923], ["In", "2a", 0, 0, 0.1872], ["In", "2b", "1/3", "2/3", 0.4369]], "relaxed_in": "r²SCAN", "starting_structure": "a calculated one from the Open Quantum Materials Database"}, "values": {"sites": null}, "ground_state": {"method": "r²SCAN", "program": "dft", "energy_above_hull_meV_per_atom": 6, "magnetic_order": "ferromagnetic"}, "notes_on_the_results": {"notes": ["The gradients are for atoms at rest. Vzz is the tensor's principal value of largest size, in 10²¹ V/m², and η its asymmetry. C_Q is the size of eQVzz/h, for ¹¹⁵In, which has spin 9/2 and Q = +772 mb (Stone, IAEA, INDC(NDS)-0833, 2021). A site's number counts its element's sites in the structure's order. None is given as a value, since a gradient at In didn't settle.", "The gradient at In1 didn't settle, since its Vzz of about +0.03 changes by 0.09 on a coarser mesh of k-points.", "The gradient at In2 didn't settle, since its Vzz of about −0.14 changes by 0.14 on a coarser mesh of k-points.", "Vzz at other sites: Sc1 +0.16, Sc2 +0.05, Co1 −3.00, Co2 −3.38, Co3 −2.26, Co4 −3.12.", "At another element's site that isn't called unsure, a coarser mesh of k-points may change the gradient by up to a quarter, or by 0.04 × 10²¹ V/m² where it is small."]}, "run_times": {"this_property": ["r²SCAN single point with electric field gradients, 2 runs (24 atoms, spin-polarised): 4.9 min (400 k-points) and 6.3 min (676 k-points) on 16 vCPUs (Intel Xeon)."]}}